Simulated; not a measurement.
{"formula": "LaAlO3", "space_group": "R-3c", "property": "a dopant's or impurity's charge states, levels and formation energy", "of": {"defect": "interstitial C"}, "series": ["Guests between the atoms in LaAlO3 (R-3c)", "C between the atoms in different crystals"], "results": {"r²SCAN": {"method": {"name": "r²SCAN supercell at one k-point, searched from several starting structures in PBEsol, with more supplied afterwards, corrected for its size, and set against HSE06's band edges, with the energies of the states that are stable or nearly so from a larger supercell of 200 atoms", "program": "VASP 6.6.1 for the supercells and the alignment of the band edges, and our DFT code for the host's permittivities, gap in HSE06 and competing phases, with our own scripts for the search, the relaxations and the size correction", "known_error": "As it's run here, against 10 measured levels of interstitials (all in Si or Ge), this method was 0.08 eV off on average, or 7% of the gap (18% at worst), where guessing mid-gap is 27% off. Any that it didn't find in the gap (2) count as at its edge. That passed our mark. The tests of the method as it's run here weren't blind: the calculation, and our rules for which values count, were refined after results on those cases had been seen, though nothing was fitted to them. Formation energies were checked only for 8 interstitial 3d metals in Si, and were 0.43 eV (16%) from measured ones on average, and mostly too low.", "formation_energies": "They are VASP's, all lowered by 0.11 eV, which is our DFT code's difference from it on single points at a charge of +2, each with its own elements. That is because VASP's PAW files here are lighter. At a charge of +4 the shifted energy still lies about 0.21 eV above our DFT code's."}, "values": {"host_band_gap_in_HSE06_eV": 5.32, "stable_charges": [4, 3, 2, 1, 0, -1, -2, -4], "further_charges_may_be_stable": true, "transition_levels": [{"charges": "+4/+3", "above_valence_band_eV": 2.42, "below_conduction_band_eV": 2.9}, {"charges": "+3/+2", "above_valence_band_eV": 2.45, "below_conduction_band_eV": 2.86}, {"charges": "+2/+1", "above_valence_band_eV": 2.95, "below_conduction_band_eV": 2.37}, {"charges": "+1/0", "above_valence_band_eV": 2.96, "below_conduction_band_eV": 2.36}, {"charges": "0/-1", "above_valence_band_eV": 3.66, "below_conduction_band_eV": 1.66}, {"charges": "-1/-2", "above_valence_band_eV": 4.08, "below_conduction_band_eV": 1.24}, {"charges": "-2/-4", "above_valence_band_eV": 4.94, "below_conduction_band_eV": 0.38}], "formation_energy_with_fermi_level_at_valence_band_top_eV": {"+4": -3.34, "+3": -0.92, "+2": 1.53, "+1": 4.49, "0": 7.45, "-1": 11.11, "-2": 15.19, "-3": 21.1, "-4": 25.07}, "formation_energy_with_fermi_level_in_mid_gap_eV": 6.85, "growth_for_these_energies": {"favours_the_defect": "most", "chemical_potentials_from_elements_at_0_K_eV": {"C": 0.0}, "in_equilibrium_with": ["elemental C"]}, "unpaired_electrons": {"+4": 0, "+3": 1, "+2": 0, "+1": 1, "0": 2, "-1": 1, "-2": 0, "-4": 0}, "capture_of_a_carrier": {"charge_before": 3, "captures": "electron", "zero_phonon_line_eV": 2.87, "relaxation_energy_eV": 1.8, "mean_phonon_energy_meV": null, "huang_rhys_factor": null, "classical_barrier_to_nonradiative_capture_eV": null, "emission_peak_if_radiative_eV": 1.06, "emission_width_at_300_K_eV": null}}, "bader_charges": {"method": "Bader's partition of r²SCAN's density in our DFT code, on VASP's structures and spins, in units of e. They are usually much smaller than formal charges.", "by_the_cell's_charge": {"+4": {"guest": 2.25, "nearest_neighbours": [{"element": "O", "count": 3, "mean_charge": -1.35, "in_the_perfect_crystal": -1.58}]}, "+3": {"guest": 1.58, "nearest_neighbours": [{"element": "O", "count": 3, "mean_charge": -1.35, "in_the_perfect_crystal": -1.58}]}, "+2": {"guest": 0.91, "nearest_neighbours": [{"element": "O", "count": 3, "mean_charge": -1.35, "in_the_perfect_crystal": -1.58}]}, "+1": {"guest": 0.54, "nearest_neighbours": [{"element": "O", "count": 2, "mean_charge": -1.4, "in_the_perfect_crystal": -1.58}]}, "0": {"guest": -0.14, "nearest_neighbours": [{"element": "O", "count": 1, "mean_charge": -1.39, "in_the_perfect_crystal": -1.58}]}, "−1": {"guest": -0.67, "nearest_neighbours": [{"element": "O", "count": 1, "mean_charge": -1.37, "in_the_perfect_crystal": -1.58}]}, "−2": {"guest": -1.19, "nearest_neighbours": [{"element": "O", "count": 1, "mean_charge": -1.32, "in_the_perfect_crystal": -1.58}]}, "−4": {"guest": -2.35, "nearest_neighbours": [{"element": "La", "count": 4, "mean_charge": 1.97, "in_the_perfect_crystal": 2.15}, {"element": "Al", "count": 2, "mean_charge": 2.56, "in_the_perfect_crystal": 2.6}]}}}, "second_code": {"method": "Our DFT code repeated the stable states in r²SCAN as single points on VASP's structures and spins, with its own PAW files and its own energies of the elements. It then searched each for a lower electronic state, with the spin free and the atoms held. The structures, the band edges, any change in a larger supercell and any hydrogen-like estimate are taken from the first calculation, so those aren't checked.", "levels_above_valence_band": {"(+4/+3)": {"VASP_eV": 2.42, "dft_eV": 2.55, "difference_as_percent_of_the_gap": 2.4}, "(+3/+2)": {"VASP_eV": 2.45, "dft_eV": 2.54, "difference_as_percent_of_the_gap": 1.6}, "(+2/+1)": {"VASP_eV": 2.95, "dft_eV": 3.0, "difference_as_percent_of_the_gap": 0.9}, "(+1/0)": {"VASP_eV": 2.96, "dft_eV": 3.0, "difference_as_percent_of_the_gap": 0.7}, "(0/−1)": {"VASP_eV": 3.66, "dft_eV": 3.68, "difference_as_percent_of_the_gap": 0.3}, "(−1/−2)": {"VASP_eV": 4.08, "dft_eV": 4.07, "difference_as_percent_of_the_gap": -0.2}, "(−2/−4)": {"VASP_eV": 4.94, "dft_eV": 4.92, "difference_as_percent_of_the_gap": -0.4}}, "formation_energy_from_the_elements_in_mid_gap": {"VASP_eV": 6.96, "dft_eV": 6.85, "difference_as_percent": -1.5}, "search_by_charge": {"+4": "It found no state more than 0.05 eV lower.", "+3": "It found no state more than 0.05 eV lower.", "+2": "It found no state more than 0.05 eV lower.", "+1": "It found no state more than 0.05 eV lower.", "0": "It found no state more than 0.05 eV lower.", "−1": "It found no state more than 0.05 eV lower.", "−2": "It found no state more than 0.05 eV lower.", "−4": "It found no state more than 0.05 eV lower."}}, "g0w0": {"method": "Our DFT code ran G₀W₀ from r²SCAN, without spin–orbit coupling, on the host's own cell, with a k-mesh of 3×3×3, and on the defect's closed shells, with the supercell's 80 sites and one k-point. A closed shell's quasiparticle gives the level with the atoms held, and our own code corrects that for the cell's size, taking its charge as a point. VASP's energy of the relaxation that follows is added where an electron leaves, and subtracted where one arrives. A level that takes several electrons at once is the mean of its steps. These levels weren't converged in the cell's size or checked against measurements, and a d or f level can depend strongly on the functional from which G₀W₀ starts.", "host's_gap_eV": 5.89, "levels": {"(+4/+3)": {"r²SCAN's_level_as_percent_of_HSE06's_gap": 45, "G₀W₀'s_level_above_its_valence_band_eV": 2.82, "as_percent_of_its_gap": 48, "steps": [{"from_charge": 4, "to_charge": 3, "G₀W₀'s_level_with_the_atoms_held_eV": 4.2, "r²SCAN's_relaxation_energy_eV": 1.42, "change_in_a_larger_supercell_eV": 0.05}]}, "(+3/+2)": {"r²SCAN's_level_as_percent_of_HSE06's_gap": 46, "G₀W₀'s_level_above_its_valence_band_eV": 2.61, "as_percent_of_its_gap": 44, "steps": [{"from_charge": 2, "to_charge": 3, "G₀W₀'s_level_with_the_atoms_held_eV": 1.05, "r²SCAN's_relaxation_energy_eV": 1.54, "change_in_a_larger_supercell_eV": 0.03}]}, "(−1/−2)": {"r²SCAN's_level_as_percent_of_HSE06's_gap": 77, "G₀W₀'s_level_above_its_valence_band_eV": 4.29, "as_percent_of_its_gap": 73, "steps": [{"from_charge": -2, "to_charge": -1, "G₀W₀'s_level_with_the_atoms_held_eV": 3.36, "r²SCAN's_relaxation_energy_eV": 1.07, "change_in_a_larger_supercell_eV": -0.14}]}}}}, "HSE06": {"method": {"name": "HSE06 supercell at one k-point, with the atoms relaxed from where r²SCAN left them after a search in PBEsol, and from the structures that were supplied afterwards, and corrected for its size, with r²SCAN's changes of energy in a larger supercell of 200 atoms", "program": "Our DFT code, after the semilocal runs in VASP 6.6.1, with our own scripts for the search, the relaxations and the size correction", "known_error": "As it's run here, against 9 measured levels of interstitials (all in Si or Ge), this method was 0.13 eV off on average, or 12% of the gap (28% at worst), where guessing mid-gap is 26% off. Any that it didn't find in the gap (2) count as at its edge. That missed our pass mark, since it lacked over a fifth of the levels. It gave no value for 1 more. The tests of the method as it's run here weren't blind: the calculation, and our rules for which values count, were refined after results on those cases had been seen, though nothing was fitted to them."}, "values": {"host_band_gap_eV": 5.48, "stable_charges": [4, 2, 0, -1, -2, -4], "further_charges_may_be_stable": true, "transition_levels": [{"charges": "+4/+2", "above_valence_band_eV": 2.61, "below_conduction_band_eV": 2.87}, {"charges": "+2/0", "above_valence_band_eV": 3.17, "below_conduction_band_eV": 2.31}, {"charges": "0/-1", "above_valence_band_eV": 3.66, "below_conduction_band_eV": 1.82}, {"charges": "-1/-2", "above_valence_band_eV": 4.04, "below_conduction_band_eV": 1.44}, {"charges": "-2/-4", "above_valence_band_eV": 4.94, "below_conduction_band_eV": 0.54}]}}, "DD-RSH-CAM": {"method": {"name": "DD-RSH-CAM supercell at one k-point, with the atoms relaxed from where r²SCAN left them after a search in PBEsol, and from the structures that were supplied afterwards, and corrected for its size, with r²SCAN's changes of energy in a larger supercell of 200 atoms", "program": "Our DFT code, after the semilocal runs in VASP 6.6.1, with our own scripts for the search, the relaxations and the size correction", "known_error": "As it's run here, against 9 measured levels of interstitials (all in Si or Ge), this method was 0.23 eV off on average, or 20% of the gap (54% at worst), and mostly too high, where guessing mid-gap is 26% off. Any that it didn't find in the gap (2) count as at its edge. That missed our pass mark, since it lacked over a fifth of the levels. It gave no value for 1 more. The tests of the method as it's run here weren't blind: the calculation, and our rules for which values count, were refined after results on those cases had been seen, though nothing was fitted to them."}, "values": {"host_band_gap_eV": 6.42, "stable_charges": [4, 2, 0, -1, -2, -4], "further_charges_may_be_stable": true, "transition_levels": [{"charges": "+4/+2", "above_valence_band_eV": 3.5, "below_conduction_band_eV": 2.92}, {"charges": "+2/0", "above_valence_band_eV": 3.89, "below_conduction_band_eV": 2.53}, {"charges": "0/-1", "above_valence_band_eV": 4.49, "below_conduction_band_eV": 1.93}, {"charges": "-1/-2", "above_valence_band_eV": 4.86, "below_conduction_band_eV": 1.56}, {"charges": "-2/-4", "above_valence_band_eV": 5.77, "below_conduction_band_eV": 0.65}]}}}, "agreement": "The functionals r²SCAN, HSE06 and DD-RSH-CAM agree that this defect can turn positive (a donor level) or negative (an acceptor level), but not on its charges: in r²SCAN it is stable at a charge of +4, +3, +2, +1, 0, −1, −2 and −4; in HSE06 and DD-RSH-CAM at +4, +2, 0, −1, −2 and −4. A level counts here however deep it is, and needn't dope the crystal. Further charges may be stable in each. Of the levels that can be compared, (+4/+2) differs most: HSE06 and DD-RSH-CAM put it 48% and 55% of the way up their gaps, and differ by 7% of the gap. These results aren't independent: they share the structures that were supplied, the hybrids otherwise start from r²SCAN's structures and spins, or from each other's, and try no other charge, and r²SCAN takes HSE06's band edges.", "formation_energy_from_the_elements_in_mid_gap": {"about": "The guest comes from its element at 0 K, and any atom that it replaces returns to its own, so no compound limits their chemical potentials. The Fermi level is in the middle of HSE06's gap, and each method has its own lowest charge there. The elements have r²SCAN's structures and magnetic orders in each method, but for weak moments and moves worth under 0.05 eV, and any change that r²SCAN found in a larger supercell is added in each. Unless it's noted otherwise, the r²SCAN and rev-vdW-DF2 values are VASP's, shifted by our DFT code's difference from it on single points in r²SCAN. The HSE06 value comes from the same code and supercells as its levels, with no dispersion forces. The rev-vdW-DF2 value comes from single points in VASP on r²SCAN's structures and spins, at each charge within 0.5 eV of the lowest in r²SCAN. HSE06's and rev-vdW-DF2's formation energies haven't been checked against measurements.", "r²SCAN": {"program": "VASP, shifted towards our DFT code", "charge": 2, "energy_eV": 6.85}, "HSE06": {"program": "our DFT code", "charge": 2, "energy_eV": 6.63, "by_charge_with_fermi_level_at_valence_band_top_eV": {"+4": -4.08, "+2": 1.15, "0": 7.49, "−1": 11.15, "−2": 15.19, "−4": 25.07}}, "rev-vdW-DF2": {"program": "VASP, shifted towards our DFT code", "charge": 2, "energy_eV": 6.85}, "agreement": {"on_the_sign": "they agree", "spread_eV": 0.22, "spread_as_percent_of_the_mean_size": 3}}, "explaining_quantities": {"about": "These are for the first supercell, and the charges that came out stable, except those whose energy is only an estimate. Each functional relaxes from the last one's structure, and stops once it's predicted to gain under 8 meV more (16 in r²SCAN, after its first step), so distances may be a few hundredths of an Å off its own minimum, or still the last one's. One k-point can split bonds that should be equal, by as much as 6% for a soft centre in a narrow gap, and so a splitting of that size doesn't show a real distortion. A guest's move off its site may be false too. Orbitals are Kohn–Sham ones at the supercell's one k-point, which misses the band edges, and count from that functional's own valence-band top with no correction for the cell's charge, so they aren't transition levels. The nearest atoms needn't all be bonded.", "host_band_edges_on_r²SCAN's_structure_with_the_mean_potentials_aligned": {"r²SCAN": {"valence_band_top_eV": 0.0, "conduction_band_bottom_eV": 4.39}, "HSE06": {"valence_band_top_eV": -0.78, "conduction_band_bottom_eV": 4.54}}, "host_static_permittivity_in_r²SCAN_principal_values": [26.1, 26.1, 29.2], "r²SCAN": {"moments_and_shares": "within VASP's atomic spheres", "by_charge": {"+4": {"nearest_atoms_Å": {"O": [1.28, 1.29, 1.29], "Al": [2.41]}, "largest_move_of_a_host_atom_Å": 0.73, "the_cell's_moment_μB": 0, "highest_filled_orbital": {"eV": -0.2, "percent_on_the_guest": 0}, "lowest_empty_orbital": {"eV": 2.68, "percent_on_the_guest": 33}}, "+3": {"nearest_atoms_Å": {"O": [1.36, 1.36, 1.36], "La": [2.35]}, "largest_move_of_a_host_atom_Å": 0.66, "the_cell's_moment_μB": 1, "moment_on_the_guest_μB": 0.34, "highest_filled_orbital": {"eV": 1.31, "percent_on_the_guest": 30}, "lowest_empty_orbital": {"eV": 3.25, "percent_on_the_guest": 30}}, "+2": {"nearest_atoms_Å": {"O": [1.43, 1.45, 1.48], "Al": [2.07]}, "largest_move_of_a_host_atom_Å": 0.66, "the_cell's_moment_μB": 0, "highest_filled_orbital": {"eV": 1.28, "percent_on_the_guest": 35}, "lowest_empty_orbital": {"eV": 4.7, "percent_on_the_guest": 1}}, "+1": {"nearest_atoms_Å": {"O": [1.41, 1.41], "Al": [2.28], "La": [2.33]}, "largest_move_of_a_host_atom_Å": 0.35, "the_cell's_moment_μB": 1, "moment_on_the_guest_μB": 0.35, "highest_filled_orbital": {"eV": 1.95, "percent_on_the_guest": 36}, "lowest_empty_orbital": {"eV": 3.68, "percent_on_the_guest": 31}}, "0": {"nearest_atoms_Å": {"O": [1.28], "Al": [1.96, 2.39], "La": [2.43]}, "largest_move_of_a_host_atom_Å": 0.86, "the_cell's_moment_μB": 2, "moment_on_the_guest_μB": 0.66, "highest_filled_orbital": {"eV": 1.69, "percent_on_the_guest": 36}, "lowest_empty_orbital": {"eV": 3.5, "percent_on_the_guest": 35}}, "-1": {"nearest_atoms_Å": {"O": [1.36], "Al": [1.94, 2.26], "La": [2.37]}, "largest_move_of_a_host_atom_Å": 0.94, "the_cell's_moment_μB": 1, "moment_on_the_guest_μB": 0.34, "highest_filled_orbital": {"eV": 2.46, "percent_on_the_guest": 35}, "lowest_empty_orbital": {"eV": 3.7, "percent_on_the_guest": 32}}, "-2": {"nearest_atoms_Å": {"O": [1.43], "Al": [1.93, 2.13], "La": [2.29]}, "largest_move_of_a_host_atom_Å": 1.05, "the_cell's_moment_μB": 0, "highest_filled_orbital": {"eV": 2.81, "percent_on_the_guest": 35}, "lowest_empty_orbital": {"eV": 4.9, "percent_on_the_guest": 0}}, "-4": {"nearest_atoms_Å": {"Al": [1.94, 1.95], "La": [2.43, 2.53]}, "largest_move_of_a_host_atom_Å": 2.97, "the_cell's_moment_μB": 0, "highest_filled_orbital": {"eV": 2.43, "percent_on_the_guest": 40}, "lowest_empty_orbital": {"eV": 4.82, "percent_on_the_guest": 0}}}}, "HSE06": {"moments_and_shares": "Hirshfeld's and Voronoi's, in our DFT code", "by_charge": {"+4": {"nearest_atoms_Å": {"O": [1.27, 1.27, 1.27], "Al": [2.41]}, "largest_move_of_a_host_atom_Å": 0.75, "the_cell's_moment_μB": 0, "highest_filled_orbital": {"eV": -0.18, "percent_on_the_guest": 0}, "lowest_empty_orbital": {"eV": 4.21, "percent_on_the_guest": 34}}, "+2": {"nearest_atoms_Å": {"O": [1.42, 1.43, 1.46], "Al": [2.07]}, "largest_move_of_a_host_atom_Å": 0.7, "the_cell's_moment_μB": 0, "highest_filled_orbital": {"eV": 1.57, "percent_on_the_guest": 44}, "lowest_empty_orbital": {"eV": 5.82, "percent_on_the_guest": 1}}, "0": {"nearest_atoms_Å": {"O": [1.28], "Al": [1.96, 2.39], "La": [2.45]}, "largest_move_of_a_host_atom_Å": 0.86, "the_cell's_moment_μB": 2, "moment_on_the_guest_μB": 0.92, "highest_filled_orbital": {"eV": 1.96, "percent_on_the_guest": 48}, "lowest_empty_orbital": {"eV": 4.66, "percent_on_the_guest": 44}}, "-1": {"nearest_atoms_Å": {"O": [1.35], "Al": [1.93, 2.26], "La": [2.38]}, "largest_move_of_a_host_atom_Å": 0.94, "the_cell's_moment_μB": 1, "moment_on_the_guest_μB": 0.46, "highest_filled_orbital": {"eV": 2.72, "percent_on_the_guest": 46}, "lowest_empty_orbital": {"eV": 4.78, "percent_on_the_guest": 44}}, "-2": {"nearest_atoms_Å": {"O": [1.43], "Al": [1.93, 2.12], "La": [2.3]}, "largest_move_of_a_host_atom_Å": 1.05, "the_cell's_moment_μB": 0, "highest_filled_orbital": {"eV": 3.08, "percent_on_the_guest": 48}, "lowest_empty_orbital": {"eV": 6.04, "percent_on_the_guest": 1}}, "-4": {"nearest_atoms_Å": {"Al": [1.94, 1.94], "La": [2.41, 2.53]}, "largest_move_of_a_host_atom_Å": 2.99, "the_cell's_moment_μB": 0, "highest_filled_orbital": {"eV": 2.67, "percent_on_the_guest": 56}, "lowest_empty_orbital": {"eV": 5.96, "percent_on_the_guest": 1}}}}, "DD-RSH-CAM": {"moments_and_shares": "Hirshfeld's and Voronoi's, in our DFT code", "by_charge": {"+4": {"nearest_atoms_Å": {"O": [1.26, 1.26, 1.26], "Al": [2.4]}, "largest_move_of_a_host_atom_Å": 0.79, "the_cell's_moment_μB": 0, "highest_filled_orbital": {"eV": -0.19, "percent_on_the_guest": 0}, "lowest_empty_orbital": {"eV": 5.61, "percent_on_the_guest": 34}}, "+2": {"nearest_atoms_Å": {"O": [1.42, 1.42, 1.44], "Al": [2.06]}, "largest_move_of_a_host_atom_Å": 0.71, "the_cell's_moment_μB": 0, "highest_filled_orbital": {"eV": 1.87, "percent_on_the_guest": 45}, "lowest_empty_orbital": {"eV": 6.84, "percent_on_the_guest": 1}}, "0": {"nearest_atoms_Å": {"O": [1.27], "Al": [1.96, 2.4], "La": [2.46]}, "largest_move_of_a_host_atom_Å": 0.85, "the_cell's_moment_μB": 2, "moment_on_the_guest_μB": 0.94, "highest_filled_orbital": {"eV": 2.19, "percent_on_the_guest": 50}, "lowest_empty_orbital": {"eV": 5.91, "percent_on_the_guest": 43}}, "-1": {"nearest_atoms_Å": {"O": [1.34], "Al": [1.93, 2.28], "La": [2.38]}, "largest_move_of_a_host_atom_Å": 0.92, "the_cell's_moment_μB": 1, "moment_on_the_guest_μB": 0.47, "highest_filled_orbital": {"eV": 3.08, "percent_on_the_guest": 48}, "lowest_empty_orbital": {"eV": 6.03, "percent_on_the_guest": 43}}, "-2": {"nearest_atoms_Å": {"O": [1.42], "Al": [1.92, 2.14], "La": [2.31]}, "largest_move_of_a_host_atom_Å": 1.05, "the_cell's_moment_μB": 0, "highest_filled_orbital": {"eV": 3.46, "percent_on_the_guest": 49}, "lowest_empty_orbital": {"eV": 7.09, "percent_on_the_guest": 1}}, "-4": {"nearest_atoms_Å": {"Al": [1.95, 1.95], "La": [2.42, 2.53]}, "largest_move_of_a_host_atom_Å": 2.99, "the_cell's_moment_μB": 0, "highest_filled_orbital": {"eV": 3.06, "percent_on_the_guest": 57}, "lowest_empty_orbital": {"eV": 7.0, "percent_on_the_guest": 1}}}}}, "structure": {"host": {"relaxed_in": "r²SCAN", "relaxed_by": "our DFT code", "cell": {"a": 5.369, "c": 13.111}, "sites": [["La", "6a", 0, 0, 0.25], ["Al", "6b", 0, 0, 0], ["O", "18e", 0.47, 0, 0.25]], "starting_structure": "a measured one from the Crystallography Open Database"}, "defect_in_r²SCAN": {"supercell_vectors_Å": [[-5.369, 3.1, 8.74], [-5.369, -3.1, -8.74], [0.0, -6.199, 8.74]], "the_16_nearest_atoms_from_the_guest_by_charge_Å": {"+4": [["O", -0.9, 0.52, -0.74], ["O", 0.41, -1.18, -0.3], ["O", 0.44, 0.69, 0.99], ["Al", -0.85, 2.2, 0.53], ["Al", -0.84, -1.24, -1.9], ["La", -0.94, -1.37, 1.95], ["La", 2.39, 0.52, -0.77], ["O", 0.63, -0.4, -2.72], ["O", -2.01, 1.18, 1.6], ["O", 0.55, 2.74, -0.59], ["O", -2.07, -1.87, -0.64], ["O", 2.19, -1.27, 1.78], ["Al", 2.09, 0.29, 2.77], ["Al", 2.1, -2.73, 0.64], ["La", -0.7, 2.02, -2.87], ["La", -3.51, 0.4, -0.57]], "+3": [["O", -1.11, 0.46, -0.64], ["O", 0.24, -1.32, -0.19], ["O", 0.27, 0.64, 1.17], ["La", 2.2, 0.47, -0.68], ["Al", -1.0, -1.26, -1.77], ["Al", -1.0, 2.09, 0.6], ["La", -1.09, -1.37, 1.95], ["O", 0.44, -0.43, -2.66], ["O", 0.39, 2.69, -0.52], ["O", -2.22, 1.15, 1.68], ["O", -2.27, -1.94, -0.56], ["O", 2.03, -1.32, 1.86], ["Al", 1.89, 0.26, 2.82], ["Al", 1.9, -2.75, 0.69], ["La", -0.87, 1.95, -2.76], ["O", 3.1, -1.91, -0.52]], "+2": [["O", -1.28, -0.61, -0.22], ["O", -0.1, 1.43, -0.22], ["O", 0.19, -0.1, 1.46], ["Al", -1.46, 0.84, 1.2], ["La", 1.97, -1.13, -0.1], ["La", -1.14, 0.66, -2.44], ["O", 1.64, 0.62, -2.24], ["O", 0.3, -1.75, -2.24], ["Al", 1.61, 2.17, -1.23], ["Al", -1.08, -2.49, -1.23], ["O", 2.75, 1.39, 0.06], ["O", 0.16, -3.08, 0.07], ["O", -2.73, 1.57, 0.21], ["O", -2.37, -0.23, 2.26], ["O", -1.02, 2.16, 2.26], ["La", 1.59, 2.22, 2.09]], "+1": [["O", -1.2, 0.43, -0.61], ["O", 1.15, 0.25, -0.79], ["Al", -0.06, 1.28, -1.89], ["La", -0.07, 1.34, 1.9], ["La", -0.04, -2.27, -0.62], ["O", 1.41, -1.35, 1.63], ["O", -1.49, -1.13, 1.78], ["O", 0.13, 2.7, -0.6], ["Al", 2.67, -0.45, 0.59], ["Al", -2.75, -0.46, 0.57], ["O", -0.23, -0.31, -2.93], ["O", 2.43, 1.15, 1.54], ["O", -2.56, -1.98, -0.53], ["Al", -0.04, -1.94, 2.68], ["O", -2.82, 1.17, 1.55], ["O", 2.78, -1.97, -0.55]], "0": [["O", 0.7, -0.98, -0.44], ["Al", -1.15, 0.77, -1.38], ["Al", 1.9, -1.04, 1.0], ["La", -1.03, 0.69, 2.1], ["O", -0.92, 2.3, -0.31], ["O", -2.59, 0.1, -0.32], ["O", 1.62, 0.57, 2.02], ["O", 0.44, 1.26, -2.36], ["La", 1.68, 2.19, -0.19], ["La", -1.08, -2.57, -0.18], ["O", -1.19, -0.87, -2.38], ["O", 0.54, -1.86, 2.04], ["O", 2.99, -0.02, -0.17], ["La", 1.81, -0.91, -2.52], ["O", -2.18, -1.54, 1.9], ["O", 2.16, -2.67, 0.03]], "-1": [["O", 0.65, -1.08, -0.5], ["Al", -1.25, 0.66, -1.33], ["Al", 1.76, -1.03, 0.98], ["La", -1.06, 0.61, 2.03], ["O", -1.03, 2.25, -0.31], ["La", 1.57, 2.11, -0.17], ["O", 0.33, 1.2, -2.4], ["O", 1.65, 0.5, 2.17], ["O", -2.76, 0.05, -0.32], ["La", -1.17, -2.52, -0.19], ["O", 0.41, -1.88, 2.02], ["O", -1.28, -0.96, -2.32], ["O", 2.88, -0.02, -0.15], ["La", 1.7, -0.95, -2.51], ["O", -2.3, -1.62, 1.89], ["O", 2.06, -2.75, 0.02]], "-2": [["O", 0.69, -1.06, -0.67], ["Al", -1.15, 0.75, -1.36], ["Al", 1.69, -0.92, 0.89], ["La", -1.01, 0.65, 1.95], ["La", -1.11, -2.35, -0.21], ["O", -1.01, 2.38, -0.41], ["La", 1.55, 2.15, -0.25], ["O", -2.72, 0.14, -0.36], ["O", 0.45, -1.85, 2.01], ["O", 1.68, 0.6, 2.14], ["O", 0.36, 1.29, -2.49], ["O", -1.26, -0.87, -2.39], ["O", 2.9, 0.07, -0.21], ["La", 1.73, -0.85, -2.59], ["O", -2.3, -1.56, 1.86], ["O", 2.1, -2.68, -0.01]], "-4": [["Al", -1.45, 0.66, -1.12], ["Al", 1.3, -0.92, 1.12], ["La", 1.22, 2.1, -0.03], ["La", -1.3, 0.66, 2.07], ["La", 1.21, -0.88, -2.08], ["La", -1.29, -2.37, -0.13], ["O", -0.17, 1.57, -2.26], ["O", 2.75, -0.26, 0.02], ["O", -1.31, -0.9, -2.28], ["O", 1.22, -2.51, -0.02], ["O", 1.52, 0.61, 2.29], ["O", -1.64, 2.31, -0.11], ["O", 0.14, -1.71, 2.38], ["O", -2.93, -0.08, -0.21], ["O", -2.07, -1.36, 1.61], ["O", -0.03, 2.85, 2.06]]}}}, "notes": {"on all the methods": ["Charges from +4 to −4 were calculated, in a supercell of 80 atoms whose images lie 10.7 Å apart. There, at one mean-value k-point, away from Γ, VASP relaxed 124 defect structures with PBEsol, and then, with r²SCAN, the best at each charge that the defect held. A relaxation stops, often at its first step in the second functional, once it is predicted to gain under 4 meV more in the first or 8 meV in the second (16 after its first step), and that gain is counted. One that runs out of steps may have up to 50 meV left. The size correction (after Kumagai and Oba) uses a static permittivity of 26 to 29 by axis. Of the structures in PBEsol, 76 began from random places, at charges of +4, +3, +2, +1, 0, −1 and −2, and two of these came to no usable end. Where PBEsol left other forms near the best there, the lowest few were relaxed in r²SCAN too. Last, twelve in PBEsol began from the best structure of a nearby charge. That stage, with its finds carried to nearby charges, lowered the first supercell's own state by 0.40 eV at +1. Since the first supercell's size can decide between close structures, seven more of them, at charges of +4, +3, +2, +1 and −2, were relaxed in r²SCAN in a larger one too. No clearly lower state came of that. After all that, two more structures were supplied, since other runs of ours suggested a lower state or a further stable charge. At −3 and −4 there were two that we had reached by relaxations, at this charge or others, from a starting structure with the guest in a host atom's place and that atom beside it. Each was relaxed in r²SCAN in the first supercell and, if it was sound there, in the larger one, which decides. At −3 and −4 it gave the only state that the defect holds by itself in r²SCAN. This study's search in PBEsol hadn't reached −3 and −4. Each form that we had reached so was also tried in PBEsol at any nearby charge where it seemed promising, and only the best were supplied.", "But for what was supplied, only its likeliest places and some random ones were calculated, so a lower one may have been missed.", "A guest that takes a host atom's site, and leaves that atom between the others, can count as this defect too, but the search often misses such forms. The values aren't compared with those of the two as separate defects, which may cost less.", "At a charge of −4 it has in effect taken one O's site in the first supercell, so the atom without a site is the host's.", "Only the nearest neighbours are listed, so longer bonds may be left out.", "Every value leaves out spin–orbit coupling, which in r²SCAN hardly changes the host's gap.", "The host was relaxed with its symmetry kept. On a coarser k-mesh that both codes took, VASP's gap with the supercell's PAW files differs from our DFT code's in HSE06 by +0.005 eV (+0.1%), and in DD-RSH-CAM by +0.012 eV (+0.2%).", "DD-RSH-CAM's share of exact exchange comes from the electronic permittivity in r²SCAN, and wasn't made self-consistent. Fitted to the screening in the random-phase approximation on r²SCAN's bands, its inverse range is 1.53 Å⁻¹.", "The search can still miss a lower structure. In 91 settled defects of a random sample, twelve further random starting structures at each charge that they held lowered the least energy at some Fermi level by over 0.1 eV in 11, in r²SCAN's first supercell. The median of those falls was 0.4 eV (17% of the gap), and the largest 1.9 eV. Counting unstable charges too, 27 of 424 states fell by over 0.1 eV. This record's values include no such further random structures.", "At a charge of +1, the stage with random starts replaced the search's earlier state, for a gain of under 0.5 eV. That earlier state may not have gone on to any larger supercell or hybrid, where it could be the lower. ", "To scale any error here, 0.1 eV is 1.9% of this crystal's gap in HSE06. The tests and other runs of ours that the methods' notes cite mostly used earlier builds of the programs."], "on r²SCAN": ["Aligned by the mean electrostatic potential, HSE06's valence-band top lies 0.78 eV below r²SCAN's, and its conduction-band bottom 0.14 eV above r²SCAN's, whose gap is 4.39 eV with the supercell's settings. Unless it is said below, a deep level stays put while those edges move, so its depth changes by that edge's shift.", "With r²SCAN, VASP also relaxed the states that are stable or nearly so in a larger supercell, of 200 atoms whose images lie 14.2 Å apart, and corrected them likewise. That changed their energies by 0.00 eV at +4, +0.05 eV at +3, +0.08 eV at +2, −0.01 eV at +1, −0.18 eV at 0, −0.28 eV at −1, −0.42 eV at −2, −0.34 eV at −3 and −0.40 eV at −4. The results include those changes, while the structures and the relaxation that follows a capture are the first cell's. Any other charge takes the change of the nearest one that was repeated. Counting from the valence-band top, the first cell alone gave (+4/+3) at 2.37 eV; (+3/+2) at 2.42 eV; (+2/+1) at 3.04 eV; (+1/0) at 3.13 eV; (0/−1) at 3.76 eV; (−1/−2) at 4.22 eV; (−2/−4) at 4.93 eV. A still larger cell might move (+1/0) and (−1/−2) by up to as much again, either way.", "The level (−2/−4) takes more than one electron at once (negative U), and there the charge −3 lies 0.96 eV higher.", "At a charge of +2, it has 3 O at 1.43 to 1.48 Å. At a charge of +1, with one unpaired electron and 45% of the atoms' spin on one C, it has 2 O at 1.41 Å. At a charge of +3, with one unpaired electron and 62% of the atoms' spin on one C and one La, it has 3 O at 1.36 Å. At a charge of +4, it has 3 O at 1.28 Å, and 2 O atoms have moved 0.7 Å towards it. At a charge of 0, with two unpaired electrons and 50% of the atoms' spin on one C, it has 1 O at 1.28 Å, and one O atom has moved 0.9 Å away from it.", "At a charge of +3 the defect can capture an electron from the conduction-band bottom, which frees 2.87 eV. The atoms then move, by 9.8 amu^½ Å in mass-weighted distance, and give 1.80 eV to phonons, so the emission peaks at 1.06 eV. Of that relaxation, 0.47 eV is the correction for the cell's size, mostly for the ions' polarisation beyond it. The motion and its forces are only those within the cell. Any error in HSE06's gap passes into these energies. So this capture's relaxation probably includes a step from one well to another, which one pair of parabolas doesn't describe, and no phonon energy, Huang–Rhys factor, barrier or width is given. In our tests of an earlier version of this method in GaN, emission peaks were 0.15 to 0.9 eV too low, or 4 to 26% of its gap.", "Much of the conduction-band bottom lies on La, whose 4f levels r²SCAN misplaces, so the defect's levels are less sure than usual. The study stops at a charge of −4, though the defect may have room for more electrons. So a level may be missing, and the formation energy too high where the Fermi level is high.", "With the Fermi level less than 0.83 eV above the valence-band top its energy is below zero, so it would form until it had pushed the Fermi level back.", "The size correction reaches 1.7 eV in the first supercell, so the energy at a charge of +4 is less sure. The charges +3 and +1 are stable by 0.02 eV at most, which is within this method's error, so they may not all be stable. Its structure at a charge of −1, −2 and −4 isn't described here, and may differ by bonds that are broken or made. HSE06 often makes so wide a gap too narrow, by a few tenths of an eV or, in the widest, by over 2 eV, so levels may lie further from one edge or both than is given, and one just inside the true gap may be missed. The edges' error also passes into the formation energies of charged states, and of those with a shallow or localised carrier.", "The chemical potentials rest on energies at 0 K in r²SCAN, by our DFT code, of the elements, the host and any competing phases, each relaxed within its symmetry and searched for lower magnetic states in small cells. Those phases were picked from lists of known and predicted crystals by earlier calculations and learned potentials' estimates, so one may have been missed. Unmeasured cells that seem to be only the host with a little of the guest weren't counted."], "on HSE06": ["Our DFT code then relaxed the perfect cell and nine of the defect's structures in HSE06, on the same lattice. The perfect cell's atoms moved by up to 0.03 Å, which gained 0.03 eV, and the defect's structures were given the same moves beforehand. The valence-band top and the gap of 5.48 eV are HSE06's by our DFT code for the crystal's own cell, whose atoms were relaxed likewise, but on a k-mesh and with its symmetry kept. That widened the gap by 0.16 eV.", "At each structure's end our DFT code searched for a lower electronic state, with the net spin free. The atoms were held in that search, so it can miss a state that is lower only once they have moved. For the states that count it found none more than 0.03 eV lower.", "Last, this hybrid relaxed the defect straight from each supplied structure. At −3 and −4 that gave the state that counts, whose gain on relaxing is from there.", "With r²SCAN, VASP also relaxed the states that are stable or nearly so in a larger supercell, of 200 atoms whose images lie 14.2 Å apart, and corrected them likewise. That changed their energies by 0.00 eV at +4, +0.05 eV at +3, +0.08 eV at +2, −0.01 eV at +1, −0.18 eV at 0, −0.28 eV at −1, −0.42 eV at −2, −0.34 eV at −3 and −0.40 eV at −4. HSE06 wasn't run in that cell, and its energies at those charges are given the same changes. A still larger cell might move a level by up to as much again, either way. Any other charge takes the change of the nearest one that was repeated.", "As the Fermi level rises through the gap, the defect's charge goes from +4 to +2, then 0, then −1, then −2, then −4. (+4/+2) lies 2.61 eV above the valence-band top and 2.87 eV below the conduction-band bottom. It takes more than one electron at once, but there the charge +3 lies 0.08 eV higher, so near that a negative U isn't shown. (+2/0) lies 3.17 eV above the valence-band top and 2.31 eV below the conduction-band bottom. It takes more than one electron at once (negative U), and there the charge +1 lies 0.12 eV higher. (0/−1) lies 3.66 eV above the valence-band top and 1.82 eV below the conduction-band bottom. (−1/−2) lies 4.04 eV above the valence-band top and 1.44 eV below the conduction-band bottom. (−2/−4) lies 4.94 eV above the valence-band top and 0.54 eV below the conduction-band bottom. It takes more than one electron at once (negative U), and there the charge −3 lies 1.10 eV higher.", "Counting from the valence-band top, the study from r²SCAN's energies, in HSE06's gap of 5.32 eV on r²SCAN's structure, has (+4/+3) at 2.42 eV; (+3/+2) at 2.45 eV; (+2/+1) at 2.95 eV; (+1/0) at 2.96 eV; (0/−1) at 3.66 eV; (−1/−2) at 4.08 eV; (−2/−4) at 4.94 eV.", "At a charge of +2, it has 3 O at 1.42 to 1.46 Å. At a charge of +4, it has 3 O at 1.27 Å, and 2 O atoms have moved 0.7 Å towards it. At a charge of 0, with two unpaired electrons and 46% of the atoms' spin on one C, it has 1 O at 1.28 Å, and one O atom has moved 0.9 Å away from it. At a charge of −1, with one unpaired electron and 46% of the atoms' spin on one C, it has 1 O at 1.35 Å, and one O atom has moved 0.9 Å away from it. At a charge of −2, it has 1 O at 1.43 Å, and one O atom has moved 1.1 Å away from it.", "The defect's own relaxation in HSE06 gained 0.04 eV at +4, 0.06 eV at +3, 0.06 eV at +2, 0.03 eV at +1, 0.03 eV at 0, 0.02 eV at −1, 0.02 eV at −2, 0.03 eV at −3 and 0.04 eV at −4.", "The following capture's numbers are only for information, and aren't settled, since one of its two states isn't counted as stable. At a charge of +4 the defect can capture an electron from the conduction-band bottom, which frees 2.79 eV. The atoms then move, by 2.0 amu^½ Å in mass-weighted distance, and give 1.51 eV to phonons, so the emission peaks at 1.28 eV. Of that relaxation, 0.43 eV is the correction for the cell's size, mostly for the ions' polarisation beyond it. The motion and its forces are only those within the cell. By the forces that set off that motion, the phonons' mean energy is 94 meV, and so the Huang–Rhys factor is 16. That makes the band 0.89 eV wide at half its height in the cold, and 0.91 eV at 300 K. The two states' parabolas cross 0.27 eV up, which is the classical barrier to capture without light. Any error in HSE06's gap passes into these energies. This capture is at the level (+4/+3), 2.69 eV above the valence-band top and 2.79 eV below the conduction-band bottom. That isn't among the levels above, since the state at a charge of +3 misses being stable by 0.08 eV where it comes nearest. In that state, with one unpaired electron and 38% of the atoms' spin on one C, it has 3 O at 1.35 Å.", "Much of the conduction-band bottom lies on La, whose 4f levels r²SCAN misplaces, so the defect's levels are less sure than usual. The study stops at a charge of −4, though the defect may have room for more electrons. So a level may be missing where the Fermi level is high.", "HSE06 often makes so wide a gap too narrow, by a few tenths of an eV or, in the widest, by over 2 eV, so levels may lie further from one edge or both than is given, and one just inside the true gap may be missed.", "The search can miss holes that are trapped on separate anions, and the hybrid was given a further start for them only where its notes say so, on one choice of atoms. So a state with several holes may lie lower than any here, by some tenths of an eV or more, which would move or add levels on the valence band's side."], "on DD-RSH-CAM": ["Our DFT code then relaxed the perfect cell and nine of the defect's structures in DD-RSH-CAM, on the same lattice. The perfect cell's atoms moved by up to 0.02 Å, which gained 0.02 eV, and the defect's structures were given the same moves beforehand. The valence-band top and the gap of 6.42 eV are DD-RSH-CAM's by our DFT code for the crystal's own cell, whose atoms were relaxed likewise, but on a k-mesh and with its symmetry kept. That widened the gap by 0.10 eV. DD-RSH-CAM's share of exact exchange falls from 100% at short range to 23% at long range, which is the inverse of the crystal's electronic permittivity, and is half way between at 0.3 Å.", "At each structure's end our DFT code searched for a lower electronic state, with the net spin free. The atoms were held in that search, so it can miss a state that is lower only once they have moved. For the states that count it found none more than 0.03 eV lower.", "Last, this hybrid relaxed the defect straight from each supplied structure. At −3 and −4 that gave the state that counts, whose gain on relaxing is from there.", "With r²SCAN, VASP also relaxed the states that are stable or nearly so in a larger supercell, of 200 atoms whose images lie 14.2 Å apart, and corrected them likewise. That changed their energies by 0.00 eV at +4, +0.05 eV at +3, +0.08 eV at +2, −0.01 eV at +1, −0.18 eV at 0, −0.28 eV at −1, −0.42 eV at −2, −0.34 eV at −3 and −0.40 eV at −4. DD-RSH-CAM wasn't run in that cell, and its energies at those charges are given the same changes. A still larger cell might move a level by up to as much again, either way. Any other charge takes the change of the nearest one that was repeated.", "As the Fermi level rises through the gap, the defect's charge goes from +4 to +2, then 0, then −1, then −2, then −4. (+4/+2) lies 3.50 eV above the valence-band top and 2.92 eV below the conduction-band bottom. It takes more than one electron at once, but there the charge +3 lies 0.01 eV higher, so near that a negative U isn't shown. (+2/0) lies 3.89 eV above the valence-band top and 2.53 eV below the conduction-band bottom. It takes more than one electron at once (negative U), and there the charge +1 lies 0.18 eV higher. (0/−1) lies 4.49 eV above the valence-band top and 1.93 eV below the conduction-band bottom. (−1/−2) lies 4.86 eV above the valence-band top and 1.56 eV below the conduction-band bottom. (−2/−4) lies 5.77 eV above the valence-band top and 0.65 eV below the conduction-band bottom. It takes more than one electron at once (negative U), and there the charge −3 lies 1.08 eV higher.", "Counting from the valence-band top, the study from r²SCAN's energies, in HSE06's gap of 5.3 eV, has (+4/+3) at 2.42 eV; (+3/+2) at 2.45 eV; (+2/+1) at 2.95 eV; (+1/0) at 2.96 eV; (0/−1) at 3.66 eV; (−1/−2) at 4.08 eV; (−2/−4) at 4.94 eV. That puts (+4/+3) 2.90 eV, (+3/+2) 2.87 eV, (+2/+1) 2.37 eV, (+1/0) 2.36 eV, (0/−1) 1.66 eV, (−1/−2) 1.24 eV and (−2/−4) 0.38 eV below HSE06's conduction-band bottom.", "At a charge of +2, it has 3 O at 1.42 to 1.44 Å, and one O atom has moved 0.7 Å towards it. At a charge of +4, it has 3 O at 1.26 Å, and 2 O atoms have moved 0.8 Å towards it. At a charge of 0, with two unpaired electrons and 47% of the atoms' spin on one C, it has 1 O at 1.27 Å, and one O atom has moved 0.8 Å away from it. At a charge of −1, with one unpaired electron and 46% of the atoms' spin on one C, it has 1 O at 1.34 Å, and one O atom has moved 0.9 Å away from it. At a charge of −2, it has 1 O at 1.42 Å, and one O atom has moved 1.0 Å away from it.", "The defect's own relaxation in DD-RSH-CAM gained 0.11 eV at +4, 0.11 eV at +3, 0.07 eV at +2, 0.06 eV at +1, 0.05 eV at 0, 0.04 eV at −1, 0.05 eV at −2, 0.05 eV at −3 and 0.04 eV at −4.", "The following capture's numbers are only for information, and aren't settled, since one of its two states isn't counted as stable. At a charge of +2 the defect can capture a hole from the valence-band top, which frees 3.49 eV. The atoms then move, by 9.9 amu^½ Å in mass-weighted distance, and give 1.84 eV to phonons, so the emission peaks at 1.64 eV. Of that relaxation, 0.43 eV is the correction for the cell's size, mostly for the ions' polarisation beyond it. The motion and its forces are only those within the cell. Any error in DD-RSH-CAM's gap passes into these energies. So this capture's relaxation probably includes a step from one well to another, which one pair of parabolas doesn't describe, and no phonon energy, Huang–Rhys factor, barrier or width is given. This capture is at the level (+3/+2), 3.49 eV above the valence-band top and 2.93 eV below the conduction-band bottom. That isn't among the levels above, since the state at a charge of +3 misses being stable by 0.01 eV where it comes nearest. In that state, with one unpaired electron and 39% of the atoms' spin on one C, it has 3 O at 1.33 Å, and 2 O atoms have moved 0.7 Å towards it.", "Much of the conduction-band bottom lies on La, whose 4f levels r²SCAN misplaces, so the defect's levels are less sure than usual. The study stops at a charge of −4, though the defect may have room for more electrons. So a level may be missing where the Fermi level is high.", "In our tests on oxides of Zn, Cd or main-group metals, DD-RSH-CAM's gap was usually wider than the measured one, in nine of them by 0.7 eV on average. So this gap may be too wide, and levels may lie nearer one edge or both than is given.", "The search can miss holes that are trapped on separate anions, and the hybrid was given a further start for them only where its notes say so, on one choice of atoms. So a state with several holes may lie lower than any here, by some tenths of an eV or more, which would move or add levels on the valence band's side."]}, "run_times": ["HSE06 single point, with a search for lower states, in our DFT code, 2 runs (80 to 81 atoms): 320 to 347 s each on 8 vCPUs (AMD EPYC).", "HSE06 relaxation, with a search for lower states, in our DFT code, 8 runs (80 to 81 atoms): 750 to 2,195 s each on 8 vCPUs (AMD EPYC, Intel Xeon).", "HSE06 band edges of the host in our DFT code (10 atoms): 9 s on 16 vCPUs (AMD EPYC).", "HSE06 relaxation of the host's own cell in our DFT code (10 atoms): 35 s on 8 vCPUs (Intel Xeon).", "HSE06 band edges of the host in our DFT code (10 atoms): 36 s on 8 vCPUs (Intel Xeon).", "DD-RSH-CAM single point, with a search for lower states, in our DFT code, 2 runs (80 to 81 atoms): 843 to 897 s each on 8 vCPUs (Intel Xeon).", "DD-RSH-CAM relaxation, with a search for lower states, in our DFT code, 8 runs (80 to 81 atoms): 860 to 2,965 s each on 8 vCPUs (AMD EPYC, Intel Xeon).", "DD-RSH-CAM band edges of the host in our DFT code (10 atoms): 19 s on 16 vCPUs (AMD EPYC).", "DD-RSH-CAM relaxation of the host's own cell in our DFT code (10 atoms): 54 s on 8 vCPUs (Intel Xeon).", "DD-RSH-CAM band edges of the host in our DFT code (10 atoms): 38 s on 8 vCPUs (AMD EPYC).", "HSE06 relaxation, with a search for lower states, in our DFT code, 2 runs (81 atoms): 19 to 29 s each on one H100.", "DD-RSH-CAM relaxation, with a search for lower states, in our DFT code, 2 runs (81 atoms): 28 to 49 s each on one H100.", "HSE06 single point of a reference in our DFT code (4 atoms): 24 s on 8 vCPUs (AMD EPYC).", "r²SCAN single point, with a search for lower states, in our DFT code, 9 runs (80 to 81 atoms): 48 to 228 s each on 8 vCPUs (AMD EPYC, AMD EPYC 9755, Intel Xeon).", "r²SCAN single point of a reference in our DFT code (4 atoms): 4 s on 8 vCPUs (AMD EPYC).", "G₀W₀ of the host in our DFT code (10 atoms): 23 s on 16 vCPUs (Intel Xeon).", "G₀W₀ of a doped supercell in our DFT code, 3 runs (81 atoms): 61 to 226 s each on 16 vCPUs (AMD EPYC, Intel Xeon)."]}